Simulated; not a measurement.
{"formula": "Sr3PdGa2", "space_group": "Pnma", "property": "electric field gradients and quadrupole couplings", "method": {"name": "r²SCAN", "program": "our DFT code", "known_error": "In our tests on 74 crystals, none a known magnet or with a U, 83 quadrupole couplings lay typically 10% from the measured ones, but small ones can be far off, and in four salts with nearly degenerate d orbitals Fe's Mössbauer splittings were mostly 1.6 to 3 times too large."}, "notes": ["The gradients are for atoms at rest. Vzz is the tensor's principal value of largest size. A coupling is the size of eQVzz/h, for the isotope's tabulated quadrupole moment Q (Stone, IAEA, INDC(NDS)-0833, 2021). A site's number counts its element's sites in the structure's order.", "The gradient at Pd is what is left of large parts that cancel. In our repeats of gradients over 0.3 × 10²¹ V/m² that passed our other checks, our DFT code's and VASP's sizes differed by over a quarter at 3 of 36 sites of Pd and 12 of 55 of Pt.", "The gradients are those of the magnetic state, whose order, uneven filling of the orbitals or slight distortion can give a site a gradient or an asymmetry that the structure's symmetry forbids. Where it makes a site's atoms differ, the largest is given. An NQR line leaves out the hyperfine field of that order, which would split it."], "caution": "Some of these results are doubtful; see the notes after them.", "values": {"sites": {"Sr1": {"Vzz_1e21_V_per_m2": -3.08, "asymmetry": 0.91, "isotope": "87Sr", "quadrupole_coupling_size_MHz": 22.7, "highest_NQR_line_MHz": 3.52}, "Sr2": {"Vzz_1e21_V_per_m2": -3.78, "asymmetry": 0.13, "isotope": "87Sr", "quadrupole_coupling_size_MHz": 27.9, "highest_NQR_line_MHz": 4.64}, "Sr3": {"Vzz_1e21_V_per_m2": 6.34, "asymmetry": 0.62, "isotope": "87Sr", "quadrupole_coupling_size_MHz": 46.8, "highest_NQR_line_MHz": 7.55}, "Pd": {"Vzz_1e21_V_per_m2": 7.07, "asymmetry": 0.12, "isotope": "105Pd", "quadrupole_coupling_size_MHz": 113, "highest_NQR_line_MHz": 33.8}, "Ga1": {"Vzz_1e21_V_per_m2": -3.72, "asymmetry": 0.95, "Vzz_axis": "at 28° to its shortest bond (to Pd)", "isotope": "69Ga", "quadrupole_coupling_size_MHz": 15.4, "highest_NQR_line_MHz": 8.77}, "Ga2": {"Vzz_1e21_V_per_m2": 5.69, "asymmetry": 0.54, "Vzz_axis": "at 83° to its shortest bond (to Pd)", "isotope": "69Ga", "quadrupole_coupling_size_MHz": 23.5, "highest_NQR_line_MHz": 12.3}}}, "structure": {"cell": {"a": 12.715, "b": 4.446, "c": 13.109}, "sites": [["Sr", "4c", 0.0632, 0.25, 0.1202], ["Sr", "4c", 0.2051, 0.25, 0.7999], ["Sr", "4c", 0.3874, 0.25, 0.0529], ["Pd", "4c", 0.1229, 0.25, 0.3657], ["Ga", "4c", 0.2908, 0.25, 0.4852], ["Ga", "4c", 0.4601, 0.25, 0.8096]], "relaxed_in": "r²SCAN", "starting_structure": "a calculated one from the Alexandria database"}, "ground_state": {"method": "r²SCAN", "program": "our DFT code", "energy_above_hull_meV_per_atom": 56, "magnetic_order": "ferromagnetic", "kind_of_order_is_decided_in_this_method": false}, "notes_on_the_results": {"notes": ["By Löwdin's projections, Ga1's p orbital along the axis of Vzz holds 0.83 electrons, and the two across it 0.78 each on average; Ga2's p orbital along the axis of Vzz holds 0.75 electrons, and the two across it 0.81 each on average. These counts move charge from anions to cations, so they compare only between sites with like neighbours, and to about 0.03 electron. In our tests an imbalance of under 0.2 electron followed the gradient poorly.", "At Sr1, Sr2, Sr3 and Pd, a coarser mesh of k-points may change the gradient by up to a quarter, or by 0.04 × 10²¹ V/m² where it is small.", "Where the asymmetry is near 1, Vzz's sign and axis say little.", "The remaining notes are on the crystal's structure and ground state.", "The magnetic order is undecided, since no order with opposed spins was tried. DFT often gives a metal weak moments that the real one lacks, so this one's may not be real."]}, "run_times": {"this_property": ["Our DFT code, r²SCAN single point with electric field gradients, 2 runs (24 atoms, spin-polarised): 72 s (126 k-points) and 6.1 min (264 k-points) on 16 vCPUs.", "Our DFT code, r²SCAN single point (24 atoms, 126 k-points, spin-polarised): 86 s on 16 vCPUs (AMD EPYC).", "Together these used 2.3 vCPU-hours."]}}